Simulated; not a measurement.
{"formula": "La6C2N", "space_group": "C2/m", "property": "one free layer's structure and bands, and the energy to peel it off the crystal", "method": {"name": "r²SCAN+rVV10", "program": "dft", "known_error": "In our tests its exfoliation energies lay within the wide scatter of measurements for three crystals and 35% under the one measurement for a fourth, and of gapless layers only graphene has been compared, whose work function it put 0.3 eV too low."}, "notes": ["Those differ slightly, which adds to the error of any difference between the runs, and can by itself fail a check.", "The layer's values leave out spin–orbit coupling.", "The layer was relaxed with about 14 Å of vacuum between its images, keeping its symmetry, and wasn't tested for distortions or unstable vibrations. Its cell is converged to about 0.3% by its stress, with any steps made between relaxations in fixed cells.", "The space group and the ground state are the bulk crystal's, as are the sizes of the errors in the later notes, though their warnings about the method hold for the layer too."], "caution": "Some of these results are doubtful; see the notes after them.", "structure": {"free_layer": {"layer_group_in_its_standard_setting": "c2/m11", "cell": {"a": 3.666, "b": 9.686, "gamma": 100.91}, "columns": ["element", "x", "y", "height_Å"], "atoms": [["La", 0.8913, 0.7826, -1.438], ["La", 0.2213, 0.4425, -1.431], ["La", 0.5542, 0.1085, -1.397], ["La", 0.4458, 0.8915, 1.397], ["La", 0.7787, 0.5575, 1.431], ["La", 0.1087, 0.2174, 1.438], ["C", 0.3346, 0.6692, -0.01], ["C", 0.6654, 0.3308, 0.01], ["N", 0.0, 0.0, 0.0]], "relaxed_in": "r²SCAN+rVV10"}, "bulk_crystal": {"cell": {"a": 18.293, "b": 3.713, "c": 7.639, "beta": 110.73}, "sites": [["La", "4i", 0.1463, 0, 0.0858], ["La", "4i", 0.183, 0, 0.5809], ["La", "4i", 0.4856, 0, 0.7586], ["C", "4i", 0.336, 0, 0.6672], ["N", "2a", 0, 0, 0]], "relaxed_in": "r²SCAN+rVV10", "starting_structure": "a calculated one from the Alexandria database"}}, "values": {"exfoliation_energy_meV_per_Å2": 74.5, "exfoliation_energy_meV_per_atom": 296, "layer_band_gap_eV": 0.0, "layer_states_at_fermi_level_per_eV_per_atom": 0.5, "layer_work_function_eV": 3.59, "layer_magnetic_order": null, "layer_thickness_between_outermost_nuclei_Å": 2.88, "layer_strain_when_freed_percent": {"least": -1.3, "greatest": -1.1}, "layer_spacing_in_the_crystal_Å": 6.79, "shortest_contact_between_layers_Å": 4.14}, "ground_state": {"method": "r²SCAN+rVV10", "program": "dft", "energy_above_hull_meV_per_atom": 3, "magnetic_order": "ferromagnetic", "kind_of_order_is_decided_in_this_method": false}, "notes_on_the_results": {"notes": ["The crystal's moments died in the free layer, and its values are without them. But its runs passed through a lower state on the way, so it may well be magnetic, and no order is given.", "The shortest contact between the crystal's layers is La–La, which may be partly a chemical bond, unlike those in the van der Waals crystals of our tests.", "The remaining notes are on the crystal's structure and ground state.", "The magnetic order is undecided, since a rougher run with opposed spins, which are slight within the atomic spheres, ended near or below parallel spins and wasn't followed up. DFT often gives a metal weak moments that the real one lacks, so this one's may not be real."]}, "run_times": {"this_property": ["r²SCAN+rVV10 single point, 7 runs (9 atoms, 900 k-points, spin-polarised): 2.4 to 2.9 min each on 16 vCPUs (AMD EPYC), summing to 18 min.", "r²SCAN+rVV10 single point, 5 runs (9 atoms, 90 k-points, cell with vacuum): from 20 s to 4.0 min (spin-polarised) on 16 vCPUs (AMD EPYC), summing to 13 min.", "r²SCAN+rVV10 relaxation in a fixed cell, 5 runs (9 atoms, 90 k-points, cell with vacuum): from 57 s (3 steps) to 2.2 min (7 steps) on 16 vCPUs (AMD EPYC), summing to 6.8 min.", "r²SCAN+rVV10 single point with band energies (9 atoms, 90 k-points, bands at 123 k-points, cell with vacuum): 36 s on 16 vCPUs (AMD EPYC).", "Together these used 10 vCPU-hours."]}}